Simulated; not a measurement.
{"formula": "Rb2MnI6", "space_group": "Fm-3m", "property": "band gap", "method": {"name": "HSE06, without phonons or spin–orbit coupling", "program": "dft", "known_error": "In our tests HSE06 and r²SCAN disagreed on which magnets are half-metals, as on Co₂MnSi and Co₂FeSi, and we have no test of one spin's gap against measurement."}, "notes": ["HSE06 exaggerates a metal's splitting of the spins, and can make a half-metal of one that really has no such gap, or no moments.", "The calculation keeps the crystal's symmetry, so it could miss a gap that needs orbitals or charges to order, or atoms to pair.", "The remaining notes are on the crystal's structure and ground state.", "r²SCAN+U+rVV10 can choose the wrong magnetic order, or give one to a crystal that really has none."], "caution": "The crystal's structure or ground state is in some doubt; see the notes after the results.", "structure": {"cell": {"a": 11.181}, "sites": [["Rb", "8c", 0.25, 0.25, 0.25], ["Mn", "4a", 0, 0, 0], ["I", "24e", 0.2468, 0, 0]], "relaxed_in": "r²SCAN+U+rVV10 (U = 1.7 eV on Mn)", "starting_structure": "a calculated one from the Alexandria database"}, "values": {"band_gap_eV": 0.0, "gap_of_one_spin_eV": 3.19, "sizes_of_the_largest_moments_within_atomic_spheres_μB": {"Mn": 4.07, "I": 0.14}}, "ground_state": {"method": "r²SCAN+U+rVV10", "program": "dft", "energy_above_hull_meV_per_atom": 81, "band_gap_eV": 0.0, "band_gap_with_spin_orbit_eV": 0.0, "magnetic_order": "ferromagnetic", "kind_of_order_is_decided_in_this_method": false}, "notes_on_the_results": {"notes": ["It is a half-metal in HSE06: the minority spin has a gap of 3.19 eV, with the Fermi level about 0.1 eV above the gap's lower edge.", "In r²SCAN+U+rVV10 it isn't a half-metal.", "The remaining notes are on the crystal's structure and ground state.", "The magnetic order is undecided, since the orders that were compared may have ended in different structures or states.", "The crystal comes out as a metal with its U, which suits insulators: a U favours moments, and an order of charges or orbitals that would open a gap can be missed."]}, "run_times": {"this_property": ["HSE06 single point with band energies (9 atoms, 4×4×4 k-mesh, bands at 3 k-points, spin-polarised): 71 s on 16 vCPUs (Intel Xeon).", "HSE06 single point with band energies (9 atoms, 4×4×4 k-mesh, bands at 3 k-points, spin-polarised): 45 s on 32 vCPUs (Intel Xeon).", "PBEsol+U single point, 2 runs (9 atoms, 2×2×2 k-mesh, spin-polarised): 8 to 9 s each on 4 vCPUs (Intel Xeon).", "PBEsol+U search for the lowest filling of the orbitals (9 atoms, 2×2×2 k-mesh, spin-polarised, light settings): 7 s on 4 vCPUs (Intel Xeon).", "Together these used 45 vCPU-minutes."]}}